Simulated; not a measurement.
{"formula": "LaTa3O9", "space_group": "C2/m", "property": "point defect", "of": {"defect": "interstitial H"}, "method": {"name": "r²SCAN supercell at one k-point, searched from several starting structures in PBEsol, corrected for its size, and set against HSE06's band edges", "program": "VASP 6.6.1, with our DFT code for the band edges and the permittivity, and pydefect 0.10.1 for the correction", "known_error": "Hydrogen's levels were 0.07 eV from measured ones on average in eight semiconductors, though in wide gaps it came out deep where a shallow state is also seen; formation energies were 0.5 eV off for Schottky and Frenkel pairs, nearly all in halides, and a like calculation of neutral oxygen vacancies was 0.8 eV off."}, "notes": ["Charges from +1 to −1 were calculated, in a supercell of 78 atoms whose images lie 9.7 Å apart. There, at one mean-value k-point, away from Γ, VASP relaxed eleven defect structures with PBEsol, and then, with r²SCAN, the best at each charge that the defect held. A relaxation stops, often at its first step in the second functional, once it is predicted to gain under 4 meV more in the first or 8 meV in the second, and that gain is counted. One that runs out of steps may have up to 50 meV left. The size correction (after Kumagai and Oba) uses a static permittivity of 58 to 131 by axis.", "Only its likeliest places were calculated, so a lower one may have been missed. Only the nearest neighbours are listed, so longer bonds may be left out. In such a compound of Ta, HSE06's gap may be too wide as well as too narrow, and the levels' depths err with it. The edges' error also passes into the formation energies of charged states, and of those with a shallow or localised carrier.", "The remaining notes are on the crystal's structure and ground state.", "The gap in r²SCAN is typically 20 to 30% too narrow, by our tests."], "structure": {"cell": {"a": 16.651, "b": 5.541, "c": 9.689, "beta": 125.02}, "sites": [["La", "4i", 0.1681, 0, 0.0008], ["Ta", "4i", 0.0846, 0, 0.2518], ["Ta", "4i", 0.2473, 0, 0.734], ["Ta", "4i", 0.424, 0, 0.26], ["O", "2a", 0, 0, 0], ["O", "2d", 0, 0.5, 0.5], ["O", "4i", 0.1656, 0, 0.4963], ["O", "4i", 0.3248, 0, 0.0004], ["O", "8j", 0.0091, 0.2406, 0.7673], ["O", "8j", 0.165, 0.2412, 0.233], ["O", "8j", 0.1734, 0.2495, 0.7703]], "relaxed_in": "r²SCAN", "starting_structure": "a calculated one from the Materials Project"}, "values": {"host_band_gap_eV": 3.79, "stable_charges": [1, 0], "transition_levels": [{"charges": "+1/0", "above_valence_band_eV": 3.79, "below_conduction_band_eV": 0.0, "kind": "shallow donor"}], "formation_energy_with_fermi_level_at_valence_band_top_eV": {"+1": -2.43, "0": 1.36, "-1": 5.54}, "formation_energy_with_fermi_level_in_mid_gap_eV": -0.53, "growth_for_these_energies": {"favours_the_defect": "most", "chemical_potentials_from_elements_at_0_K_eV": {"H": -0.71}, "in_equilibrium_with": ["H₂ gas at 1000 K and 1 bar"]}}, "ground_state": {"method": "r²SCAN", "program": "our DFT code", "energy_above_hull_meV_per_atom": 16, "magnetic_order": "none"}, "notes_on_the_results": {"notes": ["Aligned by the mean electrostatic potential, HSE06's valence-band top lies 0.70 eV below r²SCAN's, and its conduction-band bottom 0.26 eV above r²SCAN's, whose gap is 2.83 eV with the supercell's settings. These values leave out spin–orbit coupling, which narrows the ground state's gap by 0.05 eV. Unless it is said below, a deep level stays put while those edges move, so its depth changes by that edge's shift.", "The level (+1/0) is shallow: no deeper state of its electron was found by a search that began in PBEsol, and a hydrogen-like model with a calculated band mass of 0.51 free-electron masses binds it by under 0.01 eV. No negative state was found to be stable in the gap (though the crossing (+1/−1) lies only 0.19 eV inside the conduction band).", "At a charge of +1, it has 1 O at 0.97 Å.", "At a charge of −1 it or the atoms near it can rearrange, but the best such structure that was found misses being stable by 0.38 eV where it comes nearest: it has 1 Ta at 1.76 Å.", "H₂ is taken as no richer than at 1000 K and 1 bar, and all else is at 0 K. Steam and hydrogen's other gaseous compounds are counted only as solids at 0 K, so in a crystal that hydrogen reduces easily the true formation energy is higher. With the Fermi level less than 2.43 eV above the valence-band top its energy is below zero, so it would form until it had pushed the Fermi level back.", "The remaining notes are on the crystal's structure and ground state.", "The crystal lies 16 meV per atom above another structure of this formula, one built by analogy with a form of PrTa₃O₉, in space group P2_1/m.", "Another structure of this formula, a measured one (COD 1540895) in space group Pnma, lies 12 meV per atom below the crystal."]}, "run_times": {"this_property": ["Our DFT code, r²SCAN single point (26 atoms, 36 k-points): 16 s on 4 vCPUs (AMD EPYC).", "Our DFT code, HSE06 single point with band energies (26 atoms, 36 k-points, bands at 4 k-points): 4.8 min on 16 vCPUs (AMD EPYC).", "Our DFT code, r²SCAN single point with band energies (26 atoms, 72 k-points, bands at 4 k-points): 10 s on 16 vCPUs (AMD EPYC).", "Our DFT code, r²SCAN DFPT Γ-point phonons, permittivity and Born charges with their ground state (26 atoms, 36 k-points, further k-points of its own for the field's response): 1.9 min on 16 vCPUs (AMD EPYC).", "Our DFT code, r²SCAN DFPT Γ-point phonons with their ground state (26 atoms, 108 k-points): 2.4 min on 16 vCPUs (AMD EPYC).", "pydefect, finite-size charge corrections, 12 runs: 2 s each on 4 vCPUs, summing to 24 s.", "Its runs, timed or not, include those on the perfect crystal, and any on an element, but not those behind its hull of competing phases."]}}